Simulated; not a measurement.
{"formula": "Ba2NiRhSi2", "space_group": "P-4m2", "property": "magnetic ground state among collinear orders", "method": {"name": "r²SCAN+rVV10", "program": "dft", "known_error": "On metals of V to Ni other than oxides and halides in our tests, it told rightly whether a magnet has a net moment or is an antiferromagnet in 82 of 96, made strong magnets' net moments 14% too large on average, and gave moments to 13 of 22 that have no magnetic order. Its competing phases and elements may have used any of our builds. Put on one zero, their energies agreed within 0.13 meV per atom in nine of ten, but about one magnetic run in fifty ended in another state."}, "notes": ["The moments are spins alone, and a site's is that within a sphere whose radius is about 0.4 of its atom's shortest bond.", "Plain r²SCAN's moments in the antiferromagnetic metals that we tested were about right where the measured ones are large, but 1 to 2 μB too high where those are about 2 μB or less. Plain r²SCAN also gives moments, small or large, to many metals that have no magnetic order."], "caution": "Some of these results are doubtful; see the notes after them.", "structure": {"cell": {"a": 3.988, "c": 10.137}, "sites": [["Ba", "2g", 0, 0.5, 0.2937], ["Ni", "1a", 0, 0, 0], ["Rh", "1b", 0.5, 0.5, 0], ["Si", "2g", 0, 0.5, 0.8805]], "relaxed_in": "r²SCAN+rVV10", "starting_structure": "a calculated one from the Open Quantum Materials Database"}, "values": {"magnetic_order": "antiferromagnetic", "kind_of_order_is_decided_in_this_method": false, "net_moment_μB_per_formula_unit": 0.0, "site_moments_μB": {"Ni": [0.21, -0.21], "Rh": [0.09, -0.09]}, "list_of_orders": [{"order": "spins opposed in all of the Ni–Ni pairs at 3.98 Å and none at 10.14 Å", "energy_meV_per_magnetic_atom": -2.3}, {"order": "parallel spins", "energy_meV_per_magnetic_atom": 0}, {"order": "the ground state's order (spins opposed in none of the Ni–Ni pairs at 3.98 Å and all at 10.14 Å)", "energy_meV_per_magnetic_atom": 0.1}, {"order": "spins opposed in all of the Ni–Ni pairs at 3.98 Å and all at 10.14 Å", "energy_meV_per_magnetic_atom": 1.9}]}, "ground_state": {"method": "r²SCAN+rVV10", "program": "dft", "energy_above_hull_meV_per_atom": 39}, "notes_on_the_results": {"notes": ["By their coarse meshes of k-points, the list's energies can be several meV off.", "The magnetic order is undecided, since the lowest states are too close to rank with confidence. The values are for one of them. Spins are parallel out to 8.92 Å, and opposed in all of the Ni–Ni pairs at 10.14 Å and in all at 10.89 Å. The spins form alternating (001) layers, 10.1 Å apart. DFT often gives a metal weak moments that the real one lacks, so this one's may not be real.", "This is the lowest state found from seven collinear starts. The list's distances and energies, per Ni, are from rougher runs with fewer k-points, on the structure relaxed from parallel spins. With the two compared states relaxed and with the full k-points, this state lies 0.5 meV per Ni below parallel spins. The order that is lowest in the list ends 2.0 meV per Ni above this one. The list leaves out the state without moments, which lies at +5.4."]}}